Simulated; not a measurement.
{"subject": "Segregation of Ti in place of Al to the Σ5 (310)[001] symmetric tilt boundary of RhAl (CsCl type)", "series": ["Guests in place of Al at the Σ5 (310)[001] symmetric tilt boundary of RhAl (CsCl type), in which the guest changes", "Ti in place of Al at the grain boundaries of RhAl (CsCl type), in which the boundary changes"], "method": "Plane-wave PAW r²SCAN, at a cutoff of 450 eV, with no spin–orbit coupling, zero-point energy or entropy. The periodic cell has 156 sites and one guest for every 0.84 nm² of the boundary, 8.9 Å from its images. Its size is fixed, and its second boundary, whose atoms are held, is 12.7 Å away. The learned potential PET-MAD proposed forms at the boundary from 33 starts. r²SCAN relaxed 4 of those forms, mostly the likeliest to be lowest. The perfect crystal, in a cell of 128 sites, was searched likewise. Throughout, the perfect crystal included, the guest replaces one Al atom. It may prefer another sort of site, which isn't compared here. A guest beside a vacancy wasn't tried, and a large one may lie lower there. Relaxations ran to 0.015 eV/Å, looser than the program's default, on 5 k-points with a Gaussian smearing of 0.25 eV. Each energy is a single point on 27 k-points, at a smearing of 0.15 eV, with a search for lower electronic states, extrapolated to no smearing. In those the program solves a few k-points and interpolates to the rest, which isn't its default, and the search's trials take a coarser mesh. The other cells' meshes are about as dense. The other methods are such single points on r²SCAN's lowest structures, scaled to their own volume of RhAl: PBEsol (360 eV, lengths × 0.9977) and RPBE (360 eV, lengths × 1.0142). Neighbours are an element's atoms up to 1.25 times as far as its nearest. A Bader charge is left out where the program warned that the basins are ill-defined. A segregation energy is a form's energy less that of the guest's lowest form in the perfect crystal, so a negative one means that the boundary binds it. Whether the guest would dissolve or precipitate isn't tested.", "known_errors": "In our tests on 6 cases in conducting compounds, twice the area moved the lowest segregation energy by 0.03 eV on average (3% of the mean size, and at most 0.05 eV), and the change in the work of separation by 0.02 eV on average (2% of the mean size, and at most 0.03 eV). Harder searches on other potentials found a form over 0.05 eV lower, in the bulk or at the boundary, in 1 of 20 random cases, and on the faces in 1 of 20. The wider cells were of NiAl, RuAl and TiN, the searches were in those, ZrN and TaN, and neither had a silicide or an antisite.", "lab_check": "Too few measurements could be compared to pass or fail our segregation energies in conducting compounds. Against the only one, a loosely measured free energy in NiAl, r²SCAN bound the guest too strongly, by 438% of the measured size.", "clean_boundary": {"method": "r²SCAN", "crystal": "CsCl type", "sigma": 5, "disorientation_deg": 36.87, "energy_J_m2": 1.503, "excess_volume_A": 0.47, "work_of_separation_J_m2": 3.5, "roomiest_hole_radius_A": 2.24, "roomiest_hole_radius_in_the_bulk_A": 1.67, "repeat_in_coincidence_cells": 1, "found_by": "A search of 1,000 trials on interatomic potentials, ranked by the learned PET-MAD, varied the grains' slide, the boundary's number of atoms and its repeat, at the crystal's composition. r²SCAN relaxed the lowest candidates, and this is the lowest of those that ended soundly, or the simplest that ties with it."}, "in_the_perfect_crystal": [{"form": "in place of Al", "r²SCAN": {"site_without_the_guest": {"neighbours": "8 Rh at a mean 2.58 Å and 6 Al at a mean 2.98 Å", "Voronoi_volume_A3": 13.2}, "guest_to_neighbours_A": {"Rh": [2.59, 2.59, 2.59, 2.59, 2.59, 2.59, 2.59, 2.59], "Al": [2.99, 2.99, 2.99, 2.99, 2.99, 2.99]}, "guest_Voronoi_volume_A3": 13.4, "largest_move_of_the_host_A": 0.01, "guest_Bader_charge_e": 1.54}}], "at_the_boundary": [{"form": "in place of Al, 1.9 Å from the plane", "such_places_per_nm2": 7.13, "r²SCAN": {"site_without_the_guest": {"neighbours": "8 Rh at a mean 2.64 Å and 5 Al at a mean 3.01 Å", "Voronoi_volume_A3": 14.4}, "guest_to_neighbours_A": {"Rh": [2.47, 2.47, 2.69, 2.69, 2.71, 2.71, 2.72, 2.72], "Al": [2.96, 2.98, 2.99, 2.99, 3.18]}, "guest_Voronoi_volume_A3": 14.6, "largest_move_of_the_host_A": 0.03, "segregation_energy_eV": -0.39}}, {"form": "in place of Al, 3.1 Å from the plane (the tightest site)", "such_places_per_nm2": 7.13, "r²SCAN": {"site_without_the_guest": {"neighbours": "8 Rh at a mean 2.57 Å and 6 Al at a mean 3.02 Å", "Voronoi_volume_A3": 13.2}, "guest_to_neighbours_A": {"Rh": [2.45, 2.45, 2.62, 2.62, 2.63, 2.63, 2.67, 2.67], "Al": [2.97, 2.99, 2.99, 3.0, 3.05, 3.14]}, "guest_Voronoi_volume_A3": 13.4, "largest_move_of_the_host_A": 0.06, "guest_Bader_charge_e": 1.55, "segregation_energy_eV": -0.34}}, {"form": "in place of Al, on the plane (the roomiest site)", "such_places_per_nm2": 3.56, "r²SCAN": {"site_without_the_guest": {"neighbours": "8 Rh at a mean 2.71 Å and 6 Al at a mean 3.10 Å", "Voronoi_volume_A3": 15.7}, "guest_to_neighbours_A": {"Rh": [2.65, 2.65, 2.65, 2.65, 2.76, 2.77, 2.77, 2.77], "Al": [2.99, 2.99, 3.18, 3.18, 3.2, 3.21]}, "guest_Voronoi_volume_A3": 15.8, "largest_move_of_the_host_A": 0.03, "segregation_energy_eV": -0.34}}, {"form": "in place of Al, 1.3 Å from the plane", "such_places_per_nm2": 7.13, "r²SCAN": {"site_without_the_guest": {"neighbours": "6 Rh at a mean 2.55 Å and 6 Al at a mean 2.90 Å", "Voronoi_volume_A3": 14.2}, "guest_to_neighbours_A": {"Rh": [2.52, 2.52, 2.61, 2.61, 2.67, 2.68], "Al": [2.58, 2.95, 2.99, 2.99, 3.0, 3.03]}, "guest_Voronoi_volume_A3": 15.0, "largest_move_of_the_host_A": 0.13, "segregation_energy_eV": 0.07}}], "lowest_form": {"segregation_energy_eV": {"r²SCAN": -0.39, "PBEsol": -0.34, "RPBE": -0.32}, "agreement": "The methods agree on the sign. In r²SCAN, PBEsol and RPBE the boundary binds the guest. They span 0.07 eV, or 18% of the largest."}, "cohesion": {"method": "The cell is parted at a weak cut, though not the weakest, by 13 Å of vacuum, with a dipole correction, and relaxed. The change in the work of separation is the guest's energy on the faces less that in its lowest form at the boundary (Rice and Wang's measure), so a positive one strengthens it and a negative one embrittles it. This is ideal brittle parting, with no plasticity, and it matters only as far as the guest gathers there. r²SCAN relaxed 3 of the potential's forms on the faces.", "lab_check": "Too few measurements could be compared to pass or fail our changes to cohesion in conducting compounds. r²SCAN had the right sign for 0 of 2 guests that mechanical tests find to strengthen NiAl's boundaries, or for 2 of 2 with the guest left where the cut finds it. No other compound was checked.", "with_the_guest_in_its_lowest_form_on_or_just_under_either_face": {"form": "in place of Al, 2.5 Å beneath the outermost plane of a face that ends in Al", "r²SCAN": {"site_without_the_guest": {"neighbours": "8 Rh at a mean 2.56 Å and 6 Al at a mean 2.96 Å", "Voronoi_volume_A3": 12.9}, "guest_to_neighbours_A": {"Rh": [2.51, 2.51, 2.55, 2.55, 2.64, 2.64, 2.64, 2.64], "Al": [2.76, 2.98, 2.98, 2.99, 3.05, 3.07]}, "guest_Voronoi_volume_A3": 13.2, "largest_move_of_the_host_A": 0.09, "guest_Bader_charge_e": 1.57, "change_in_work_function_eV": -0.02, "segregation_energy_eV": -0.46}, "change_in_work_of_separation_eV_per_guest": {"r²SCAN": -0.07, "PBEsol": -0.09, "RPBE": -0.07}, "at_this_coverage": {"r²SCAN": {"J_m2": -0.01, "percent_of_the_clean_work": -0.4}}, "agreement": "The methods agree on the sign. In r²SCAN, PBEsol and RPBE it lowers the work of this parting, which may not be the easiest. They span 0.02 eV, or 22% of the largest."}, "with_the_guest_left_where_that_cut_finds_it": "That cut misses the guest, which stays 3.5 Å under a face."}, "structure": {"about": "The lowest form at the boundary, relaxed in r²SCAN, in Å, from the guest outwards. The boundary is normal to z.", "cell": [[8.936, 0.0, 0.0], [0.0, 9.419, 0.0], [0.0, 0.0, 25.427]], "atoms": "Ti 0.00 0.00 0.00; Rh 1.49 1.87 0.64; Rh -1.49 1.87 0.64; Rh 1.50 -1.93 -1.14; Rh -1.50 -1.93 -1.14; Rh 1.50 0.84 -2.10; Rh -1.50 0.84 -2.10; Rh 1.49 -1.18 1.95; Rh -1.49 -1.18 1.95; Al 0.00 -2.90 0.63; Al 0.00 2.75 -1.15; Al 2.99 -0.07 -0.01; Al -2.99 -0.07 -0.01; Al 0.00 -1.02 -3.02; Al 0.00 -0.06 3.86; Rh -1.49 1.86 3.21; Rh 1.50 1.86 3.21; Al 0.00 3.69 1.94; Al 2.98 -2.89 0.63; Al -2.98 -2.89 0.63; Al 2.99 2.74 -1.14; Al -2.99 2.74 -1.14; Al 0.00 1.77 -3.95; Al 0.00 -2.89 3.24; Al 2.98 -1.02 -3.03; Al -2.98 -1.02 -3.03; Al 0.00 -3.87 -2.05; Rh 1.49 4.63 -0.16; Rh -1.49 4.63 -0.16; Rh 4.47 1.86 0.63; Al -2.98 -0.06 3.87; Al 2.98 -0.06 3.87; Rh 1.49 3.67 -3.04; Rh -1.49 3.67 -3.04; Rh 4.47 -1.93 -1.14; Rh 4.47 0.83 -2.11; Rh 4.47 -1.19 1.94; Rh 1.49 -2.93 -3.94; Rh -1.49 -2.93 -3.94; Al -2.99 3.70 1.94; Al 2.99 3.70 1.94; Rh -1.49 -0.12 -4.93; Rh 1.49 -0.12 -4.93; Al 2.98 1.77 -3.97; Al -2.98 1.77 -3.97; Al -2.98 -2.90 3.24; Al 2.99 -2.90 3.24; Al 2.98 -3.88 -2.05; Al -2.98 -3.88 -2.05; Rh -1.49 -1.93 4.99; Rh 1.49 -1.93 4.99; Al 0.00 2.73 4.98; Rh -4.47 1.85 3.22; Al 0.00 -2.03 -5.84; Rh -1.49 0.83 5.95; Rh 1.49 0.83 5.95; Rh -1.49 4.64 4.01; Rh 1.49 4.64 4.01; Al -2.98 2.73 4.99; Al 2.98 2.73 4.99; Rh 4.47 4.64 -0.15; Rh 4.47 3.67 -3.04; Rh 1.49 2.70 -5.84; Rh -1.49 2.70 -5.84; Rh 4.47 -2.93 -3.94; Rh 4.47 -0.12 -4.93; Al 0.00 4.61 -4.92; Al 2.98 -2.03 -5.84; Al -2.98 -2.03 -5.84; Al 0.00 0.83 -6.82; Al 0.00 -1.02 6.88; Rh -4.47 -1.92 4.99; Al 0.00 -3.88 5.90; Al 2.98 4.61 -4.92; Al -2.98 4.61 -4.92; Rh -4.47 0.83 5.95; Al -2.98 0.83 -6.82; Al 2.98 0.83 -6.82; Al -2.98 -1.02 6.88; Al 2.98 -1.02 6.88; Rh -4.47 4.63 4.02; Al -2.98 -3.88 5.91; Al 2.98 -3.88 5.90; Rh 4.47 2.71 -5.84; Rh -1.49 3.66 6.88; Rh 1.49 3.66 6.88; Rh 1.49 -3.88 -6.77; Rh -1.49 -3.88 -6.77; Rh -1.49 -1.13 -7.73; Rh 1.49 -1.13 -7.73; Al 0.00 1.76 7.80; Rh -1.49 -2.93 7.79; Rh 1.49 -2.93 7.79; Al -2.98 1.76 7.80; Al 2.98 1.76 7.80; Al 0.00 3.63 -7.74; Rh -1.49 -0.12 8.78; Rh 1.49 -0.12 8.78; Rh -4.47 3.66 6.89; Rh 4.47 -3.88 -6.77; Rh 4.47 -1.13 -7.73; Rh -1.49 1.73 -8.71; Rh 1.49 1.73 -8.71; Al 2.98 3.63 -7.74; Al -2.98 3.63 -7.74; Al 0.00 -2.99 -8.85; Rh -4.47 -2.93 7.79; Al 0.00 -0.16 -9.49; Al -2.98 -2.99 -8.85; Al 2.98 -2.99 -8.85; Rh -4.47 -0.12 8.78; Al 0.00 4.60 8.77; Al 0.00 -2.03 9.69; Rh -4.47 1.73 -8.72; Al -2.98 -0.16 -9.49; Al 2.98 -0.16 -9.49; Rh -1.49 2.70 9.68; Rh 1.49 2.70 9.68; Al -2.98 4.60 8.77; Al 2.98 4.60 8.77; Al -2.98 -2.03 9.69; Al 2.98 -2.03 9.69; Rh -1.49 4.51 -9.50; Rh 1.49 4.51 -9.50; Al 0.00 0.83 10.67; Rh -4.47 2.70 9.69; Rh -1.49 -1.87 -10.79; Rh 1.49 -1.87 -10.79; Al -2.98 0.83 10.67; Al 2.98 0.83 10.67; Al 0.00 2.69 -10.79; Rh -1.49 -3.88 10.62; Rh 1.49 -3.88 10.62; Rh -4.47 4.51 -9.50; Al -2.98 2.69 -10.79; Al 2.98 2.69 -10.79; Rh -1.49 -1.13 11.58; Rh 1.49 -1.13 11.58; Rh -4.47 -1.87 -10.79; Al 0.00 -0.16 -12.09; Al 0.00 3.63 11.58; Rh 4.47 -3.88 10.62; Al -2.98 -0.16 -12.09; Al 2.98 -0.16 -12.09; Rh -4.47 -1.13 11.58; Al -2.98 3.63 11.58; Al 2.98 3.63 11.58; Rh 1.49 1.73 12.56; Rh -1.49 1.73 12.56; Rh -1.49 4.51 -12.08; Rh 1.49 4.51 -12.08; Al 0.00 -2.99 12.70; Al -2.98 -2.99 12.70; Al 2.98 -2.99 12.70; Rh 4.47 1.73 12.56; Rh -4.47 4.51 -12.08"}, "run_times": ["relaxations with the learned potential PET-MAD, which propose the guest's sites, 3 runs (128 to 156 atoms): 67 to 112 s each on 16 vCPUs (AMD EPYC, Intel Xeon).", "r²SCAN relaxation, 8 runs (128 to 156 atoms): 104 to 472 s each on 8 vCPUs (AMD EPYC, Intel Xeon).", "r²SCAN single point, with a search for lower electronic states, in the DFT code (128 atoms): 32 s on one H100.", "r²SCAN single point, with a search for lower electronic states, in the DFT code, 6 runs (128 to 156 atoms): 211 to 1,532 s each on 16 vCPUs (AMD EPYC, Intel Xeon).", "PBEsol stresses of the perfect crystal, for its lattice, in the DFT code (2 atoms): 10 s on 16 vCPUs (AMD EPYC).", "PBEsol single point, with a search for lower electronic states, in the DFT code, 4 runs (128 to 156 atoms): 69 to 853 s each on 16 vCPUs (AMD EPYC, Intel Xeon).", "PBEsol single point, with a search for lower electronic states, in the DFT code (128 atoms): 21 s on one H100.", "RPBE stresses of the perfect crystal, for its lattice, in the DFT code (2 atoms): 8 s on 16 vCPUs (AMD EPYC).", "RPBE single point, with a search for lower electronic states, in the DFT code, 4 runs (128 to 156 atoms): 166 to 662 s each on 16 vCPUs (AMD EPYC, Intel Xeon).", "RPBE single point, with a search for lower electronic states, in the DFT code, 3 runs (128 to 156 atoms): 17 to 36 s each on one H200.", "PBEsol single point, with a search for lower electronic states, in the DFT code, 2 runs (156 atoms): 23 to 37 s each on one H200.", "r²SCAN relaxation (156 atoms): 18 s on one H200.", "r²SCAN relaxation, 4 runs (156 atoms): 265 to 399 s each on 16 vCPUs (AMD EPYC, Intel Xeon).", "r²SCAN single point, with a search for lower electronic states, in the DFT code (156 atoms): 58 s on one H200.", "r²SCAN single point, with a search for lower electronic states, in the DFT code, in which at least one calculation stopped for want of memory, 2 runs: 241 to 285 s each on 16 vCPUs (Intel Xeon).", "r²SCAN single point, with a search for lower electronic states, in the DFT code, 2 runs (156 atoms): 1,196 to 1,530 s each on 32 vCPUs (AMD EPYC 9755)."]}